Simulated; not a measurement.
{"formula": "Cs2Ba(SeO3)2", "space_group": "R-3m", "property": "effective masses", "method": {"name": "r²SCAN without spin–orbit coupling or phonons, as the bare bands' conductivity masses, averaged over each edge's carriers at 300 K", "program": "The DFT code and BoltzTraP2 26.3.1", "known_error": "We have no test on bands as narrow as its holes', whose masses depend strongly on the functional, and whose real carriers often hop as small polarons, while in our tests the electrons' masses of 12 semiconductors were 8% off HSE06's."}, "notes": ["A carrier's mass is the harmonic mean over directions.", "The distance to the next band is the least at one k-point, among the states within 0.1 eV of the edge.", "Coordinates of k are in the reciprocal axes of the conventional cell.", "The remaining notes are on the crystal's structure and ground state.", "The gap in r²SCAN is typically 20 to 30% too narrow, by our tests."], "structure": {"cell": {"a": 6.198, "c": 21.662}, "sites": [["Cs", "6c", 0, 0, 0.199], ["Ba", "3a", 0, 0, 0], ["Se", "6c", 0, 0, 0.3835], ["O", "18h", 0.1445, 0.8555, 0.5848]], "relaxed_in": "r²SCAN", "starting_structure": "a calculated one, made by putting other elements into a structure from the Materials Project or the Crystallography Open Database and relaxing it with the learned potential PET-OMat"}, "values": {"electron_mass_mₑ": 1.7, "electron_masses_by_direction_mₑ": {"in the ab plane": 1.4, "along c": 2.9}, "electron_density_of_states_mass_mₑ": 6.1, "effective_density_of_conduction_states_at_300_K_per_cm3": 3.8e+20, "conduction_bottom_at": "zone-boundary point k = (0, 0, 1.5)", "distance_to_the_next_conduction_band_eV": 0.11, "hole_mass_mₑ": 5.8, "hole_masses_by_direction_mₑ": {"in the ab plane": 21, "along c": 2.4}, "hole_density_of_states_mass_mₑ": 13, "effective_density_of_valence_states_at_300_K_per_cm3": 1.1e+21, "valence_top_at": "zone-boundary point k = (0, 0, 1.5)", "distance_to_the_next_valence_band_eV": 0.12}, "ground_state": {"method": "r²SCAN", "program": "dft", "energy_above_hull_meV_per_atom": 35, "magnetic_order": "none"}, "run_times": {"this_property": ["r²SCAN single point with band energies, 3 runs (11 atoms, 50 k-points): from 12 s (bands at 1 k-point) to 29 s (bands at 32 k-points) on 4 vCPUs (Intel Xeon), summing to 59 s.", "r²SCAN single point with band energies, 4 runs (11 atoms, 50 k-points): from 11 s to 25 s (both of those: bands at 320 k-points) on 16 vCPUs (Intel Xeon), summing to 64 s.", "BoltzTraP2, band interpolation and Boltzmann transport (11 atoms, 5 bands, 474 irreducible k-points): 13 s on 4 vCPUs (AMD EPYC).", "Together these used 22 vCPU-minutes."]}}